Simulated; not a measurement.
{"formula": "Y2NiPt", "space_group": "Amm2", "property": "plasma frequency and Fermi velocity", "method": {"name": "r²SCAN", "program": "The DFT code and BoltzTraP2 26.3.1", "known_error": "In our tests on 28 metals, its plasma frequencies missed the measured ones by 13% in the median and were mostly too high, most of all in the magnets Fe and FeSn, at 1.7 and 2.6 times the measured."}, "notes": ["BoltzTraP2 interpolated the bands from 396 irreducible k-points. The sums over the Fermi surface are at 300 K, without spin–orbit coupling. The plasma frequency is Drude's, unscreened. All electrons are taken to have one mean free path λ, which isn't calculated. Correlations that make electrons heavier are left out."], "structure": {"cell": {"a": 4.254, "b": 3.846, "c": 10.377}, "sites": [["Y", "2a", 0, 0, 0], ["Y", "2b", 0.5, 0, 0.2813], ["Ni", "2a", 0, 0, 0.7185], ["Pt", "2b", 0.5, 0, 0.5653]], "relaxed_in": "r²SCAN", "starting_structure": "a calculated one from the Alexandria database"}, "values": {"plasma_frequency_eV": 4.48, "rms_fermi_velocity_1e5_m_per_s": 4.73, "resistivity_times_mean_free_path_1e-16_ohm_m2": 12.4, "lowest_plasma_frequency_eV": 3.42, "highest_plasma_frequency_eV": 5.26, "resistivity_times_mean_free_path_along_best_axis_1e-16_ohm_m2": 9.42, "resistivity_times_mean_free_path_along_worst_axis_1e-16_ohm_m2": 21.0}, "ground_state": {"method": "r²SCAN", "program": "dft", "energy_above_hull_meV_per_atom": 0, "magnetic_order": "none"}, "notes_on_the_results": {"notes": ["The plasma frequency is 5.26 eV along a, 4.55 along b and 3.42 along c, with a root mean square of 4.48. On their own k-mesh, these sums have 0.73 states per eV and atom at the Fermi level.", "The resistivity times λ is 9.42 × 10⁻¹⁶ Ω m² along a, 11.4 along b and 21.0 along c, with a harmonic mean of 12.4."]}, "run_times": {"this_property": ["r²SCAN single point with band energies, 3 runs (4 atoms, 480 k-points): from 20 s (bands at 156 k-points) to 25 s (bands at 320 k-points) on 4 vCPUs (AMD EPYC), summing to 68 s.", "BoltzTraP2, band interpolation and Boltzmann transport, 2 runs (4 atoms, 3 bands): 4 s (156 irreducible k-points) and 5 s (396 irreducible k-points) on 4 vCPUs (Intel Xeon).", "Together these used 5.1 vCPU-minutes."]}}